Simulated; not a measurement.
{"formula": "Sr3CrSn2O9", "space_group": "C2/m", "property": "infrared spectrum", "method": {"name": "r²SCAN+U (U = 1 eV on Cr), from the harmonic vibrations at Γ and the Born charges, with those charges from Berry phases, and with the electronic permittivity in HSE06", "program": "dft", "known_error": "In our tests of r²SCAN on 200 measured infrared and Raman lines of 41 crystals, half of the frequencies were within 1.6% and nine in ten within 7%, soft ones worst, but no intensity was compared with a measurement; none of those tests was on a magnet."}, "notes": ["In our tests HSE06's electronic permittivity was 5% below the measured one in MnO, and 7 to 25% below PBEsol+U's in four oxides.", "By symmetry, the optical modes are 9Ag + 6Bg, seen in Raman spectra alone; and 11Au + 16Bu, seen in infrared spectra alone.", "Only a few kinds of bond are examined in naming a mode's motion, so it may also stretch others.", "The lines are at their harmonic, transverse frequencies, and a negative one is imaginary. Stability away from Γ wasn't calculated. Intensities are areas, averaged over directions and for a mole of the formula as it's written. A relative one has the largest as 100, and is null where symmetry forbids the line. Brackets give the direction of the field that is absorbed. Only the main shares of the kinetic energy are given.", "The values leave out spin–orbit coupling.", "The remaining notes are on the crystal's structure and ground state.", "r²SCAN+U can choose the wrong magnetic order, or give one to a crystal that really has none.", "With a U, an order of the d orbitals can distort a crystal far more than it really does."], "caution": "Some of these results are doubtful; see the notes after them.", "values": {"infrared_active_lines": 27, "strongest_line_cm-1": null, "as_calculated_for_the_unstable_structure": {"strongest_line_cm-1": 645, "its_intensity_km_per_mol": 2194, "total_intensity_km_per_mol": 16171, "highest_polar_longitudinal_frequency_cm-1": 842, "lines": [{"frequency_cm-1": -49, "symmetry": "Au (∥ b)", "relative_intensity": 0, "raman_active": false, "kinetic_energy": "O 100%"}, {"frequency_cm-1": 48, "symmetry": "Bu (⊥ b)", "relative_intensity": 8, "raman_active": false, "kinetic_energy": "O 87%"}, {"frequency_cm-1": 48, "symmetry": "Bg", "relative_intensity": null, "raman_active": true, "kinetic_energy": "O 98%"}, {"frequency_cm-1": 59, "symmetry": "Au (∥ b)", "relative_intensity": 16, "raman_active": false, "kinetic_energy": "O 92%"}, {"frequency_cm-1": 59, "symmetry": "Bg", "relative_intensity": null, "raman_active": true, "kinetic_energy": "O 92%"}, {"frequency_cm-1": 89, "symmetry": "Bu (⊥ b)", "relative_intensity": 16, "raman_active": false, "kinetic_energy": "Sr 85%"}, {"frequency_cm-1": 95, "symmetry": "Ag", "relative_intensity": null, "raman_active": true, "kinetic_energy": "O 49%, Sr 43%"}, {"frequency_cm-1": 104, "symmetry": "Au (∥ b)", "relative_intensity": 17, "raman_active": false, "kinetic_energy": "Sr 79%, O 16%"}, {"frequency_cm-1": 106, "symmetry": "Bg", "relative_intensity": null, "raman_active": true, "kinetic_energy": "Sr 93%"}, {"frequency_cm-1": 110, "symmetry": "Bu (⊥ b)", "relative_intensity": 1, "raman_active": false, "kinetic_energy": "Sr 94%"}, {"frequency_cm-1": 111, "symmetry": "Ag", "relative_intensity": null, "raman_active": true, "kinetic_energy": "Sr 94%"}, {"frequency_cm-1": 123, "symmetry": "Bu (⊥ b)", "relative_intensity": 27, "raman_active": false, "kinetic_energy": "Sr 62%, O 22%"}, {"frequency_cm-1": 124, "symmetry": "Au (∥ b)", "relative_intensity": 16, "raman_active": false, "kinetic_energy": "Sr 72%, O 18%"}, {"frequency_cm-1": 135, "symmetry": "Bu (⊥ b)", "relative_intensity": 16, "raman_active": false, "kinetic_energy": "Sr 64%, O 21%"}, {"frequency_cm-1": 141, "symmetry": "Ag", "relative_intensity": null, "raman_active": true, "kinetic_energy": "Sr 50%, O 39%"}, {"frequency_cm-1": 203, "symmetry": "Au (∥ b)", "relative_intensity": 43, "raman_active": false, "kinetic_energy": "O 86%"}, {"frequency_cm-1": 226, "symmetry": "Bu (⊥ b)", "relative_intensity": 23, "raman_active": false, "kinetic_energy": "O 89%"}, {"frequency_cm-1": 230, "symmetry": "Au (∥ b)", "relative_intensity": 0, "raman_active": false, "kinetic_energy": "O 99%"}, {"frequency_cm-1": 238, "symmetry": "Au (∥ b)", "relative_intensity": 59, "raman_active": false, "kinetic_energy": "O 68%, Sn 30%"}, {"frequency_cm-1": 250, "symmetry": "Bu (⊥ b)", "relative_intensity": 71, "raman_active": false, "kinetic_energy": "O 65%, Sn 33%"}, {"frequency_cm-1": 263, "symmetry": "Bu (⊥ b)", "relative_intensity": 49, "raman_active": false, "kinetic_energy": "O 53%, Sn 42%"}, {"frequency_cm-1": 267, "symmetry": "Ag", "relative_intensity": null, "raman_active": true, "kinetic_energy": "Sn 82%"}, {"frequency_cm-1": 268, "symmetry": "Bg", "relative_intensity": null, "raman_active": true, "kinetic_energy": "Sn 90%"}, {"frequency_cm-1": 273, "symmetry": "Ag", "relative_intensity": null, "raman_active": true, "kinetic_energy": "Sn 87%"}, {"frequency_cm-1": 312, "symmetry": "Bu (⊥ b)", "relative_intensity": 17, "raman_active": false, "kinetic_energy": "O 49%, Cr 46%"}, {"frequency_cm-1": 316, "symmetry": "Au (∥ b)", "relative_intensity": 14, "raman_active": false, "kinetic_energy": "O 65%, Cr 32%"}, {"frequency_cm-1": 333, "symmetry": "Bu (⊥ b)", "relative_intensity": 10, "raman_active": false, "kinetic_energy": "O 72%, Cr 27%"}, {"frequency_cm-1": 355, "symmetry": "Bg", "relative_intensity": null, "raman_active": true, "kinetic_energy": "O 97%"}, {"frequency_cm-1": 370, "symmetry": "Au (∥ b)", "relative_intensity": 9, "raman_active": false, "kinetic_energy": "Cr 49%, O 41%"}, {"frequency_cm-1": 371, "symmetry": "Bu (⊥ b)", "relative_intensity": 19, "raman_active": false, "kinetic_energy": "Cr 55%, O 39%"}, {"frequency_cm-1": 375, "symmetry": "Ag", "relative_intensity": null, "raman_active": true, "kinetic_energy": "O 96%"}, {"frequency_cm-1": 423, "symmetry": "Ag", "relative_intensity": null, "raman_active": true, "kinetic_energy": "O 96%"}, {"frequency_cm-1": 425, "symmetry": "Bu (⊥ b)", "relative_intensity": 4, "raman_active": false, "kinetic_energy": "O 63%, Cr 32%"}, {"frequency_cm-1": 530, "symmetry": "Bu (⊥ b)", "relative_intensity": 29, "raman_active": false, "kinetic_energy": "O 99%", "motion": "stretches Sn–O and Cr–O"}, {"frequency_cm-1": 531, "symmetry": "Au (∥ b)", "relative_intensity": 38, "raman_active": false, "kinetic_energy": "O 100%", "motion": "stretches Sn–O and Cr–O"}, {"frequency_cm-1": 550, "symmetry": "Bg", "relative_intensity": null, "raman_active": true, "kinetic_energy": "O 99%", "motion": "stretches Sn–O and Cr–O"}, {"frequency_cm-1": 609, "symmetry": "Ag", "relative_intensity": null, "raman_active": true, "kinetic_energy": "O 97%", "motion": "stretches Sn–O and Cr–O"}, {"frequency_cm-1": 645, "symmetry": "Bu (⊥ b)", "relative_intensity": 100, "raman_active": false, "kinetic_energy": "O 94%", "motion": "stretches Sn–O and Cr–O"}, {"frequency_cm-1": 682, "symmetry": "Au (∥ b)", "relative_intensity": 67, "raman_active": false, "kinetic_energy": "O 95%", "motion": "stretches Sn–O"}, {"frequency_cm-1": 685, "symmetry": "Bu (⊥ b)", "relative_intensity": 65, "raman_active": false, "kinetic_energy": "O 95%", "motion": "stretches Sn–O"}, {"frequency_cm-1": 802, "symmetry": "Ag", "relative_intensity": null, "raman_active": true, "kinetic_energy": "O 98%", "motion": "stretches Sn–O and Cr–O"}, {"frequency_cm-1": 835, "symmetry": "Bu (⊥ b)", "relative_intensity": 2, "raman_active": false, "kinetic_energy": "O 97%", "motion": "stretches Sn–O"}]}}, "structure": {"cell": {"a": 9.8, "b": 5.604, "c": 6.901, "beta": 90.45}, "sites": [["Sr", "2a", 0, 0, 0], ["Sr", "4i", 0.3328, 0, 0.6644], ["Cr", "2c", 0, 0, 0.5], ["Sn", "4i", 0.3351, 0, 0.1737], ["O", "2b", 0, 0.5, 0], ["O", "4e", 0.25, 0.25, 0], ["O", "4i", 0.174, 0, 0.3551], ["O", "8j", 0.0699, 0.2394, 0.6663]], "relaxed_in": "r²SCAN+U (U = 1 eV on Cr)", "starting_structure": "a calculated one from the Alexandria database"}, "ground_state": {"method": "r²SCAN+U", "program": "dft", "energy_above_hull_meV_per_atom": 53, "magnetic_order": "antiferromagnetic"}, "notes_on_the_results": {"notes": ["No line or strength counts as a value, since the structure is unstable.", "The Born charges, as means over directions and each element's atoms, are 2.54 for Sr, 5.48 for Cr, 4.84 for Sn and −2.53 for O. A line's dipole needn't follow from the mean Born charges, since their principal values run from 4.22 to 6.52 for Cr and from −4.67 to −1.59 for O.", "An imaginary frequency means that in r²SCAN+U the crystal would distort along that vibration. Moving the atoms along the vibration at 49i cm⁻¹ would lower the space group to C2.", "The remaining notes are on the crystal's structure and ground state.", "The crystal's relaxation began in space group P-3m1 with 15 atoms in the primitive cell, and didn't keep that symmetry.", "In our tests on oxides of tetravalent or pentavalent Cr, so narrow a gap in r²SCAN with a U was typically a quarter of HSE06's. So it may be several times too narrow, though the only one that we could set against measurement was too wide."]}, "run_times": {"this_property": ["r²SCAN+U finite-difference Γ-point phonons with their ground state (30 atoms, 72 k-points, spin-polarised): 27 min on 16 vCPUs (Intel Xeon).", "r²SCAN+U single point with Berry-phase polarisation, 28 runs (30 atoms, 168 k-points, spin-polarised): 34 s to 2.4 min each on 16 vCPUs (AMD EPYC), summing to 49 min.", "HSE06 single point (30 atoms, 24 k-points, spin-polarised): 14 min on 16 vCPUs (AMD EPYC).", "HSE06 DFPT permittivity and Born charges with their ground state (30 atoms, 24 k-points, further k-points of its own for the field's response, spin-polarised): 11 min on 32 vCPUs (AMD EPYC).", "Together these used 30 vCPU-hours."]}}